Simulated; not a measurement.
{"material": "amorphous B₀.₆Ta₀.₄O₁.₉ on monolayer MoSe₂", "family": "amorphous insulators on monolayer channels", "design": {"channel": "MoSe2", "host": "B", "guest": "Ta", "share": 0.4, "nitrogen": 0}, "what": "one periodic stack of amorphous B₀.₆Ta₀.₄O₁.₉ and monolayer MoSe₂, with two interfaces", "formula": "Mo12Ta18B28H8O91Se24", "method": "A stack is periodic, with one perfect trigonal prismatic sheet of 12 formula units between the two faces of a film of the insulator. The film was melted and quenched alone by the learned potential PET-MAD, with every mass set to 25 u, and four hydrogens on each face, which extra anions balance (two H₂O in an oxide). Restraints kept it within 21 Å, the anions apart, and each hydrogen on an anion near its face. That potential, with D3's dispersion, laid the sheet on the film and set the stack's height. Then r²SCAN+rVV10 relaxed its atoms for up to about eight steps at Γ, and r²SCAN at one other k-point lined up the sheet and the film's middle by the potentials at their atoms. The insulator's edges are medians over 6 cells of the glass alone, which PET-MAD quenched and r²SCAN relaxed. They are from PBE0 with 1/ε∞ of exact exchange, in one snapshot of PET-MAD's zero-point and 300 K vibrations. The sheet is cut from the 2H crystal, as r²SCAN+rVV10 relaxes that. Its edges are the free sheet's in HSE06, each moved as spin–orbit coupling moves r²SCAN's. The code is our DFT code, but for the crystal, the spin–orbit shifts and the glass's ε∞, which are VASP's.", "check_against_measurements": {"summary": "This method failed its check, against 20 barriers for holes by photoemission on MoS₂ and WS₂ of one or more layers. A change of insulator was 1.31 eV off (root mean square), where 0.5 was allowed and predicting no change gives 1.28. The values were 1.0 eV off, and the worst, one each of TiO₂ and ZnO, 2.5 eV. Three changes of channel on silica were 0.95 eV off, against 0.57. Six conduction edges by internal photoemission were from 0.4 eV too low to 1.4 eV too high. These figures are from before hydrogen was tethered to the anions in the melt. The channel's gap, which the barrier for electrons subtracts, is unchecked, as are the density, the permittivity and the bonds.", "properties": {}}, "caveats": ["The barriers rest on the dipoles of the film's faces, which the potential and the assumed amount of hydrogen set, and the standard errors leave that out. The potential feels no long-range field, and nothing keeps a film unpolarised. So a stack's barriers are for the film's middle, between faces whose own can differ by 2 eV. An insulator that is grown on a sheet may meet it quite differently, and its screening of the sheet's gap isn't included.", "A stack has a gap if r²SCAN gives it over 0.3 eV at its one k-point. The others are averaged in, and the mean is unsound if they are the majority.", "By our own rule, a cell is partly crystallised if its cations' strongest Bragg peak is over half a perfect crystal's. Glassy ones have 0.15 to 0.4 of it, and some lie between.", "The hybrid's gaps of these glasses can miss those of real films by about 2 eV either way. Silica's is 9.9 eV against a measured 8.9 (Afanas'ev and Stesmans, 2000).", "The quick quench leaves defects in some films, such as molecules of water, or silicon with under four anions."], "this_stack": {"electron_barrier_ev": 1.505, "hole_barrier_ev": 3.47, "r2scan_gap_at_one_k_point_ev": 1.641}, "mean_of_all_stacks": {"electron_barrier_ev": 1.151, "hole_barrier_ev": 3.82, "percent_with_a_gap": 100.0}, "partly_crystallised": false, "strongest_bragg_peak_of_the_cations": 0.166, "closest_pair_across_without_hydrogen": {"atoms": "Se–O", "angstrom": 3.14}, "hydrogens_on_no_anion": 0, "quench_ps": 14.4, "structure_from_learned_potential": {"lattice_angstrom": [[11.46, 0.0, 0.0], [-5.73, 9.924, 0.0], [0.0, 0.0, 28.514]], "sites_fractional": [["Mo", 0.1671, 0.667, 0.0574], ["Se", 0.833, 0.3311, 0.9996], ["Se", 0.8345, 0.3343, 0.1148], ["Mo", 0.334, 1.0, 0.0577], ["Se", 0.0015, 0.667, 0.9989], ["Se", 0.9994, 0.6662, 0.1151], ["Mo", 0.1669, 0.166, 0.0577], ["Se", 0.8339, 0.8335, 0.9988], ["Se", 0.8326, 0.8321, 0.1149], ["Mo", 0.3341, 0.5005, 0.0574], ["Se", 0.0008, 0.1664, 0.9996], ["Se", 0.999, 0.1658, 0.1156], ["Mo", 0.4996, 0.8322, 0.0575], ["Se", 0.1671, 0.5003, 0.9993], ["Se", 0.1671, 0.5003, 0.1153], ["Mo", 0.5009, 0.3333, 0.0573], ["Se", 0.1679, 0.0003, 0.9995], ["Se", 0.166, 0.9987, 0.1153], ["Mo", 0.6663, 0.6666, 0.0565], ["Se", 0.3333, 0.3329, 0.9995], ["Se", 0.3343, 0.3337, 0.1154], ["Mo", 0.833, 0.9991, 0.0573], ["Se", 0.4991, 0.6664, 0.9989], ["Se", 0.501, 0.6664, 0.1153], ["Mo", 0.6667, 0.1661, 0.0579], ["Se", 0.3336, 0.8337, 0.9995], ["Se", 0.3336, 0.8332, 0.1156], ["Mo", 0.8342, 0.5003, 0.0566], ["Se", 0.5006, 0.166, 0.9995], ["Se", 0.5011, 0.1674, 0.1158], ["Mo", 0.0004, 0.833, 0.0569], ["Se", 0.6668, 0.4992, 0.9986], ["Se", 0.6683, 0.5013, 0.114], ["Mo", 0.0007, 0.3332, 0.0574], ["Se", 0.6656, 0.9995, 0.9999], ["Se", 0.6666, 0.9991, 0.1152], ["O", 0.3603, 0.1071, 0.6872], ["B", 0.5092, 0.6857, 0.607], ["B", 0.3224, 0.363, 0.4417], ["O", 0.6512, 0.9434, 0.2409], ["O", 0.5553, 0.5322, 0.3242], ["B", 0.4784, 0.137, 0.7079], ["O", 0.8154, 0.006, 0.905], ["O", 0.7592, 0.1769, 0.2073], ["O", 0.5646, 0.2495, 0.7987], ["O", 0.8011, 0.7693, 0.3612], ["O", 0.2024, 0.8722, 0.6995], ["Ta", 0.5992, 0.1662, 0.4798], ["O", 0.4446, 0.7547, 0.7892], ["B", 0.5719, 0.8648, 0.7811], ["O", 0.7125, 0.119, 0.4458], ["O", 0.7755, 0.5226, 0.3037], ["O", 0.9661, 0.2037, 0.6437], ["O", 0.7724, 0.8239, 0.5208], ["Ta", 0.1054, 0.5677, 0.6603], ["Ta", 0.0973, 0.9529, 0.576], ["O", 0.4878, 0.9909, 0.506], ["O", 0.6163, 0.3852, 0.3623], ["O", 0.486, 0.2228, 0.458], ["O", 0.2412, 0.7951, 0.4666], ["B", 0.1656, 0.8469, 0.7451], ["O", 0.8977, 0.1663, 0.3645], ["Ta", 0.2599, 0.6403, 0.779], ["O", 0.678, 0.2767, 0.5332], ["B", 0.336, 0.7405, 0.5965], ["O", 0.2064, 0.9888, 0.5194], ["O", 0.6404, 0.1331, 0.3589], ["Ta", 0.1126, 0.2795, 0.5987], ["O", 0.6511, 0.4602, 0.5074], ["O", 0.619, 0.7306, 0.4175], ["B", 0.5187, 0.4052, 0.3374], ["B", 0.144, 0.1452, 0.4165], ["O", 0.14, 0.5867, 0.8343], ["O", 0.5711, 0.2697, 0.717], ["O", 0.0804, 0.8873, 0.7638], ["O", 0.1896, 0.0281, 0.3133], ["B", 0.6207, 0.3837, 0.2254], ["O", 0.8278, 0.3901, 0.3531], ["O", 0.2882, 0.3829, 0.486], ["O", 0.9979, 0.9568, 0.5031], ["O", 0.8859, 0.9048, 0.8292], ["O", 0.4022, 0.2918, 0.3248], ["O", 0.7302, 0.3433, 0.4385], ["O", 0.686, 0.4674, 0.7641], ["O", 0.1179, 0.4509, 0.6207], ["Ta", 0.834, 0.0477, 0.8417], ["B", 0.8397, 0.2656, 0.8101], ["O", 0.5675, 0.8624, 0.3651], ["O", 0.0641, 0.1007, 0.5856], ["B", 0.8519, 0.5832, 0.6734], ["O", 0.2445, 0.4647, 0.7889], ["Ta", 0.3983, 0.8065, 0.4938], ["O", 0.8059, 0.202, 0.8534], ["O", 0.3898, 0.9737, 0.403], ["O", 0.7252, 0.3847, 0.2039], ["O", 0.9375, 0.7841, 0.2886], ["O", 0.8475, 0.187, 0.775], ["O", 0.4298, 0.0317, 0.2955], ["O", 0.0833, 0.8277, 0.3824], ["Ta", 0.4806, 0.9652, 0.3512], ["O", 0.9361, 0.0164, 0.3165], ["Ta", 0.913, 0.2229, 0.7041], ["O", 0.2155, 0.9776, 0.6269], ["B", 0.683, 0.3977, 0.5417], ["Ta", 0.3646, 0.1467, 0.2818], ["Ta", 0.807, 0.248, 0.3949], ["O", 0.8846, 0.6361, 0.801], ["Ta", 0.9685, 0.559, 0.8448], ["O", 0.0357, 0.0688, 0.3874], ["O", 0.7285, 0.6038, 0.4229], ["B", 0.1295, 0.0052, 0.4867], ["B", 0.0839, 0.4829, 0.4358], ["O", 0.2776, 0.2208, 0.7948], ["O", 0.852, 0.839, 0.4407], ["Ta", 0.6196, 0.4271, 0.4412], ["B", 0.645, 0.7727, 0.5366], ["O", 0.4355, 0.5667, 0.6312], ["O", 0.7249, 0.111, 0.691], ["O", 0.2882, 0.337, 0.6187], ["B", 0.7071, 0.0612, 0.225], ["O", 0.2392, 0.7213, 0.6289], ["O", 0.725, 0.4532, 0.5849], ["O", 0.9614, 0.7928, 0.5835], ["O", 0.8847, 0.621, 0.72], ["B", 0.6075, 0.3299, 0.7598], ["O", 0.5167, 0.2709, 0.2456], ["Ta", 0.2148, 0.7818, 0.3994], ["B", 0.4203, 0.4426, 0.6227], ["O", 0.6154, 0.7072, 0.5799], ["B", 0.6133, 0.0208, 0.7151], ["B", 0.7455, 0.4338, 0.3389], ["O", 0.6593, 0.922, 0.8175], ["B", 0.6587, 0.4765, 0.6193], ["O", 0.9663, 0.3997, 0.7009], ["Ta", 0.0174, 0.8567, 0.8264], ["O", 0.111, 0.3401, 0.5373], ["O", 0.9534, 0.586, 0.6474], ["O", 0.0269, 0.1752, 0.8341], ["O", 0.6183, 0.5042, 0.2258], ["O", 0.8774, 0.3984, 0.8053], ["O", 0.0149, 0.7321, 0.8722], ["B", 0.7455, 0.7369, 0.4125], ["O", 0.5015, 0.033, 0.7183], ["B", 0.8134, 0.5708, 0.7599], ["O", 0.8949, 0.4534, 0.8986], ["O", 0.9756, 0.3613, 0.4274], ["B", 0.1854, 0.4056, 0.4979], ["O", 0.7256, 0.5454, 0.6587], ["O", 0.6119, 0.9134, 0.7369], ["O", 0.5484, 0.7844, 0.5136], ["Ta", 0.7364, 0.6709, 0.3036], ["B", 0.9533, 0.0921, 0.3547], ["B", 0.5429, 0.7827, 0.4043], ["O", 0.3018, 0.722, 0.5505], ["O", 0.0638, 0.2094, 0.7307], ["O", 0.6885, 0.7595, 0.2625], ["O", 0.2597, 0.1107, 0.2255], ["B", 0.2587, 0.9846, 0.6712], ["O", 0.3034, 0.7888, 0.3435], ["O", 0.166, 0.0057, 0.8509], ["Ta", 0.0183, 0.9068, 0.3357], ["O", 0.4644, 0.7764, 0.6108], ["O", 0.1145, 0.591, 0.4077], ["O", 0.4299, 0.7582, 0.4313], ["O", 0.168, 0.498, 0.4734], ["O", 0.1808, 0.0791, 0.4475], ["Ta", 0.1576, 0.2724, 0.7878], ["O", 0.2157, 0.6011, 0.7162], ["O", 0.5205, 0.4155, 0.6166], ["O", 0.4514, 0.4218, 0.4278], ["B", 0.8661, 0.8688, 0.4863], ["O", 0.2176, 0.2802, 0.4115], ["O", 0.2045, 0.7759, 0.7733], ["H", 0.6757, 0.8417, 0.2521], ["H", 0.7324, 0.3019, 0.2077], ["H", 0.5328, 0.4925, 0.2357], ["H", 0.1641, 0.0503, 0.2274], ["H", 0.8227, 0.9402, 0.9241], ["H", 0.2232, 0.0908, 0.8333], ["H", 0.8527, 0.3555, 0.8955], ["H", 0.579, 0.2994, 0.8272]]}, "structure_after_r2scan": {"lattice_angstrom": [[11.46, 0.0, 0.0], [-5.73, 9.924, 0.0], [0.0, 0.0, 28.514]], "sites_fractional": [["Mo", 0.1593, 0.6629, 0.0585], ["Se", 0.826, 0.3283, 0.9999], ["Se", 0.8269, 0.3296, 0.1164], ["Mo", 0.3266, 0.9962, 0.0587], ["Se", 0.9933, 0.6628, 1.0], ["Se", 0.992, 0.6623, 0.1166], ["Mo", 0.1598, 0.1626, 0.0588], ["Se", 0.8259, 0.8296, 0.9996], ["Se", 0.8257, 0.8289, 0.1163], ["Mo", 0.3261, 0.4957, 0.0584], ["Se", 0.9947, 0.1637, 0.0005], ["Se", 0.9925, 0.1627, 0.1169], ["Mo", 0.492, 0.8283, 0.0586], ["Se", 0.1596, 0.4964, 0.0001], ["Se", 0.1594, 0.496, 0.1167], ["Mo", 0.4928, 0.3289, 0.0584], ["Se", 0.1603, 0.9964, 0.0002], ["Se", 0.1583, 0.9946, 0.1166], ["Mo", 0.6589, 0.6624, 0.0579], ["Se", 0.326, 0.3288, 0.0003], ["Se", 0.3266, 0.3294, 0.117], ["Mo", 0.8263, 0.9964, 0.0583], ["Se", 0.4918, 0.6622, 1.0], ["Se", 0.4931, 0.6619, 0.1167], ["Mo", 0.6595, 0.1629, 0.0586], ["Se", 0.3259, 0.8295, 0.0003], ["Se", 0.3259, 0.8291, 0.1171], ["Mo", 0.8264, 0.4958, 0.058], ["Se", 0.4928, 0.1625, 0.0003], ["Se", 0.4935, 0.1631, 0.1173], ["Mo", 0.9926, 0.8291, 0.058], ["Se", 0.6591, 0.4952, 0.9998], ["Se", 0.6598, 0.4962, 0.1161], ["Mo", 0.993, 0.3294, 0.0583], ["Se", 0.6576, 0.9955, 0.0007], ["Se", 0.6592, 0.9955, 0.1167], ["O", 0.3237, 0.1038, 0.692], ["B", 0.5135, 0.6797, 0.6039], ["B", 0.3223, 0.3332, 0.4464], ["O", 0.6133, 0.9516, 0.2755], ["O", 0.5649, 0.5135, 0.3301], ["B", 0.4512, 0.1486, 0.7073], ["O", 0.8208, 0.0415, 0.9037], ["O", 0.7162, 0.1477, 0.2192], ["O", 0.589, 0.2662, 0.7933], ["O", 0.8105, 0.7406, 0.363], ["O", 0.1825, 0.8632, 0.6973], ["Ta", 0.5984, 0.1271, 0.4778], ["O", 0.4323, 0.8027, 0.7914], ["B", 0.5643, 0.9076, 0.7842], ["O", 0.734, 0.1009, 0.4482], ["O", 0.785, 0.5072, 0.3108], ["O", 0.9683, 0.2252, 0.6421], ["O", 0.7606, 0.8322, 0.5153], ["Ta", 0.1193, 0.5968, 0.6594], ["Ta", 0.0712, 0.9547, 0.5778], ["O", 0.4895, 0.9456, 0.4986], ["O", 0.6206, 0.359, 0.3661], ["O", 0.4896, 0.1898, 0.4557], ["O", 0.247, 0.7825, 0.4558], ["B", 0.1276, 0.8432, 0.7409], ["O", 0.9294, 0.1557, 0.3739], ["Ta", 0.2518, 0.671, 0.7817], ["O", 0.658, 0.2257, 0.5348], ["B", 0.3371, 0.7377, 0.5912], ["O", 0.1796, 0.9413, 0.5267], ["O", 0.6745, 0.1208, 0.3592], ["Ta", 0.1182, 0.2982, 0.5987], ["O", 0.6468, 0.4202, 0.5108], ["O", 0.6255, 0.7057, 0.4169], ["B", 0.5249, 0.3851, 0.3419], ["B", 0.1536, 0.1031, 0.4192], ["O", 0.1443, 0.6232, 0.8399], ["O", 0.5328, 0.2837, 0.7158], ["O", 0.0522, 0.9012, 0.753], ["O", 0.1915, 0.0202, 0.302], ["B", 0.6522, 0.402, 0.2346], ["O", 0.8406, 0.3781, 0.36], ["O", 0.2761, 0.362, 0.4872], ["O", 0.9917, 0.9447, 0.5039], ["O", 0.8773, 0.9441, 0.8201], ["O", 0.404, 0.2761, 0.3305], ["O", 0.7351, 0.3143, 0.4423], ["O", 0.6819, 0.4831, 0.7571], ["O", 0.1411, 0.4735, 0.6262], ["Ta", 0.8321, 0.0852, 0.842], ["B", 0.8483, 0.3058, 0.8069], ["O", 0.593, 0.8481, 0.3639], ["O", 0.0644, 0.1201, 0.5812], ["B", 0.8553, 0.5893, 0.6687], ["O", 0.2371, 0.4983, 0.7891], ["Ta", 0.3803, 0.7603, 0.4858], ["O", 0.8074, 0.2431, 0.8502], ["O", 0.42, 0.9561, 0.3937], ["O", 0.7544, 0.394, 0.2159], ["O", 0.9331, 0.7678, 0.2843], ["O", 0.8552, 0.2228, 0.7734], ["O", 0.4492, 0.0474, 0.2962], ["O", 0.115, 0.8167, 0.369], ["Ta", 0.5204, 0.956, 0.3401], ["O", 0.9377, 0.9975, 0.3195], ["Ta", 0.9153, 0.2489, 0.7024], ["O", 0.1934, 0.9837, 0.6277], ["B", 0.6702, 0.3494, 0.5444], ["Ta", 0.3781, 0.152, 0.28], ["Ta", 0.8286, 0.2349, 0.3995], ["O", 0.8706, 0.6605, 0.7959], ["Ta", 0.9706, 0.5995, 0.8417], ["O", 0.0504, 0.034, 0.3873], ["O", 0.7292, 0.5746, 0.426], ["B", 0.1205, 0.9665, 0.49], ["B", 0.1126, 0.4875, 0.4306], ["O", 0.2814, 0.2624, 0.7937], ["O", 0.8577, 0.8094, 0.4423], ["Ta", 0.6227, 0.3971, 0.4439], ["B", 0.6328, 0.7512, 0.5312], ["O", 0.4484, 0.566, 0.6314], ["O", 0.7238, 0.1454, 0.6914], ["O", 0.2888, 0.3394, 0.6198], ["B", 0.6658, 0.0508, 0.2466], ["O", 0.2512, 0.7422, 0.6245], ["O", 0.7114, 0.4026, 0.5885], ["O", 0.9258, 0.811, 0.5949], ["O", 0.8853, 0.6325, 0.7151], ["B", 0.6022, 0.346, 0.7553], ["O", 0.5356, 0.2976, 0.2508], ["Ta", 0.2505, 0.7752, 0.3866], ["B", 0.4243, 0.439, 0.6225], ["O", 0.6197, 0.7016, 0.5768], ["B", 0.6104, 0.054, 0.7143], ["B", 0.7543, 0.4164, 0.345], ["O", 0.6499, 0.9638, 0.8209], ["B", 0.654, 0.4519, 0.618], ["O", 0.9747, 0.4263, 0.6996], ["Ta", 0.9995, 0.8832, 0.8172], ["O", 0.1241, 0.3726, 0.5389], ["O", 0.9614, 0.6025, 0.6427], ["O", 0.0268, 0.2101, 0.8348], ["O", 0.6668, 0.5342, 0.2361], ["O", 0.8925, 0.4398, 0.8005], ["O", 0.0013, 0.7688, 0.866], ["B", 0.7516, 0.7094, 0.4129], ["O", 0.4925, 0.0561, 0.7129], ["B", 0.8094, 0.5884, 0.7549], ["O", 0.8818, 0.495, 0.8935], ["O", 0.0011, 0.365, 0.4302], ["B", 0.1974, 0.4152, 0.498], ["O", 0.7257, 0.5358, 0.6542], ["O", 0.6106, 0.9525, 0.7399], ["O", 0.5202, 0.7207, 0.5073], ["Ta", 0.7397, 0.6517, 0.3046], ["B", 0.9671, 0.0699, 0.3593], ["B", 0.5535, 0.7603, 0.4009], ["O", 0.2926, 0.7033, 0.5469], ["O", 0.0648, 0.2361, 0.7305], ["O", 0.6722, 0.75, 0.2751], ["O", 0.2972, 0.1214, 0.2187], ["B", 0.2328, 0.9828, 0.6719], ["O", 0.3414, 0.7833, 0.3308], ["O", 0.1576, 0.0297, 0.8365], ["Ta", 0.032, 0.8931, 0.3295], ["O", 0.4636, 0.7664, 0.6053], ["O", 0.1482, 0.5814, 0.3967], ["O", 0.4311, 0.7315, 0.4224], ["O", 0.2013, 0.5176, 0.4703], ["O", 0.182, 0.0294, 0.45], ["Ta", 0.1552, 0.3055, 0.7877], ["O", 0.2206, 0.6408, 0.7174], ["O", 0.5174, 0.4025, 0.6142], ["O", 0.4538, 0.396, 0.4361], ["B", 0.8607, 0.8561, 0.4852], ["O", 0.2253, 0.238, 0.4172], ["O", 0.1484, 0.7709, 0.7755], ["H", 0.654, 0.8248, 0.2749], ["H", 0.7417, 0.3017, 0.217], ["H", 0.5839, 0.5335, 0.2293], ["H", 0.206, 0.0499, 0.2138], ["H", 0.8057, 0.9863, 0.931], ["H", 0.2197, 0.1196, 0.8223], ["H", 0.8461, 0.398, 0.8955], ["H", 0.6216, 0.3142, 0.8223]]}, "definitions": "The barrier for holes is the channel's valence edge less the insulator's, and that for electrons is the insulator's conduction edge less the channel's. By our own rule, the glass's valence edge passes over one filled level for every 20 anions, which in oxides usually puts it 0.2 to 0.7 eV under the highest, and with nitrogen can put it further. Its conduction edge passes over up to as many empty levels that are spread over fewer than ten atoms.", "run_times": ["r²SCAN and HSE06 on the channel in our DFT code, 2 runs (3 to 12 atoms): 10 to 58 s each on 16 vCPUs (AMD EPYC).", "melt, quench and vibrations of the glass with PET-MAD, 6 runs (116 atoms): 1,143 to 2,749 s each on 4 vCPUs (AMD EPYC, Intel Xeon).", "r²SCAN relaxation of the glass in our DFT code, 6 runs (116 atoms): 215 to 746 s each on 16 vCPUs (AMD EPYC, Intel Xeon).", "levels of the glass in our DFT code, once with HSE06 and twice with dielectric-dependent PBE0, 6 runs (116 atoms): 225 to 488 s each on 16 vCPUs (AMD EPYC, Intel Xeon).", "melt and quench of the film with PET-MAD, 16 runs (145 atoms): 2,550 to 3,404 s each on 4 vCPUs (AMD EPYC).", "relaxation of the sheet on the film with PET-MAD and D3, 16 runs (181 atoms): 403 to 692 s each on 4 vCPUs (AMD EPYC).", "r²SCAN+rVV10 relaxation of the stack in our DFT code, 16 runs (181 atoms): 81 to 337 s each on 16 vCPUs (AMD EPYC, Intel Xeon)."]}